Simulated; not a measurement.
{"formula": "Fe5Pt6Ga", "space_group": "Immm", "property": "relaxed structure and formation energy", "method": {"name": "r²SCAN", "program": "our DFT code", "known_error": "On magnetic metals in our tests, it missed measured formation enthalpies by 0.08 eV per atom and volumes by 2% on average. Its competing phases and elements may have used any of our builds. Put on one zero, their energies agreed within 0.13 meV per atom in nine of ten, but about one magnetic run in fifty ended in another state."}, "notes": ["A learned potential took the relaxation's first steps, and DFT finished it. No distortion of lower symmetry was looked for, except any that an order of spins or orbitals brings, so the crystal may be unstable against one.", "The values with spin–orbit coupling rest on a further run, with no atom moved and the spins started along c. All the others leave it out. In our tests on six compounds, our DFT code and VASP differed by 0.01 eV per atom on average in the coupling's effect on the formation energy.", "The hull is built from a list of measured and predicted phases of these elements, in the same method. Most of those were relaxed by a learned potential and then loosely by DFT, which in a few left the potential's cell as it was.", "In our tests the cohesive energies of 22 transition metals missed by 0.4 eV per atom on average, and a compound carries its elements' errors in proportion.", "The states at the Fermi level are averaged over about 0.1 eV.", "A label such as Fe1 counts that element's sites, in the structure's order.", "The formation energy is relative to ferromagnetic bcc Fe, fcc Pt and α-Ga.", "Our list of phases has no other structure of this formula, so none was compared.", "r²SCAN puts the magnetic metals Cr, Fe and Co too low in energy beside many of their compounds, so one that has been made can seem unstable, most of all where that element is among its competing phases. In our tests, the formation energies of CoSb, Co₂P, Zr₂Co, HfCo₂, FeGe, FeSi and Cr₃Si lay about 0.1 to 0.2 eV per atom above measured ones, but those of Pt's alloys with Cr or Fe (CrPt₃, FePt, FePt₃ and Fe₃Pt) lay about as far below.", "r²SCAN can give a metal moments that are too large, or that the real one lacks, and can choose the wrong order."], "structure": {"cell": {"a": 3.905, "b": 7.335, "c": 11.771}, "sites": [["Fe", "2a", 0, 0, 0], ["Fe", "4i", 0, 0, 0.3204], ["Fe", "4j", 0.5, 0, 0.1573], ["Pt", "4h", 0, 0.2373, 0.5], ["Pt", "8l", 0, 0.2556, 0.1676], ["Ga", "2d", 0.5, 0, 0.5]], "relaxed_in": "r²SCAN", "before_relaxation": {"source": "a calculated one from the Alexandria database", "space_group": "Immm", "cell": {"a": 3.899, "b": 7.438, "c": 11.785}, "sites": [["Fe", "2a", 0, 0, 0], ["Fe", "4i", 0, 0, 0.3212], ["Fe", "4j", 0.5, 0, 0.1636], ["Pt", "4h", 0, 0.2459, 0.5], ["Pt", "8l", 0, 0.2528, 0.1673], ["Ga", "2d", 0.5, 0, 0.5]]}}, "values": {"formation_energy_eV_per_atom": -0.395, "energy_above_hull_meV_per_atom": 8, "cohesive_energy_eV_per_atom": 5.42, "band_gap_eV": 0.0, "states_at_fermi_level_per_eV_per_atom": 0.46, "unenhanced_sommerfeld_coefficient_mJ_per_K2_per_mol_of_atoms": 1.09, "density_g_per_cm3": 14.97, "volume_Å3_per_atom": 14.05, "magnetic_order": "ferromagnetic", "kind_of_order_is_decided_in_this_method": true, "net_moment_μB_per_formula_unit": 18.17, "formation_energy_with_spin_orbit_eV_per_atom": -0.377, "band_gap_with_spin_orbit_eV": 0.0, "states_at_fermi_level_with_spin_orbit_per_eV_per_atom": 0.45, "dimensions_of_bonding": 3, "is_polar": false, "nearest_neighbours_Å": {"Fe–Pt": 2.6, "Pt–Ga": 2.62, "Fe–Fe": 2.69}, "neighbours": {"Fe1": "4 Fe at 2.69 Å and 8 Pt (4 at 2.72 and 4 at 2.74 Å) [cuboctahedron]", "Fe2": "8 Pt (2 at 2.60, 4 at 2.65 and 2 at 2.74 Å), 2 Fe at 2.74 Å and 2 Ga at 2.88 Å [cuboctahedron]", "Fe3": "8 Pt (2 at 2.67, 4 at 2.71 and 2 at 2.73 Å) and 4 Fe (2 at 2.69 and 2 at 2.74 Å) [cuboctahedron]", "Pt1": "2 Ga at 2.62 Å, 6 Fe (2 at 2.67 and 4 at 2.74 Å) and 4 Pt at 2.78 Å [cuboctahedron]", "Pt2": "7 Fe at 2.60 to 2.73 Å, 1 Ga at 2.67 Å and 4 Pt (2 at 2.75 and 2 at 2.78 Å) [cuboctahedron]", "Ga": "8 Pt (4 at 2.62 and 4 at 2.67 Å) and 4 Fe at 2.88 Å [cuboctahedron]"}, "shortest_distances_of_other_pairs_Å": {"Ga–Ga": 3.91}, "lowest_mixture_of_other_formulas": [{"formula": "FePt", "space_group": "P4/mmm", "share_of_atoms": 0.833, "formation_energy_eV_per_atom": -0.341, "structure_is_from": "the Materials Project"}, {"formula": "PtGa", "space_group": "P6_3/mmc", "share_of_atoms": 0.167, "formation_energy_eV_per_atom": -0.708, "structure_is_from": "Alexandria"}], "energy_above_that_mixture_meV_per_atom": 8}, "notes_on_the_results": {"notes": ["The relaxed crystal is itself among the listed phases, one from Alexandria."]}, "run_times": {"relaxation_and_ground_state": ["The learned potential PET-OMat, first guess at the structure, which DFT may not use (12 atoms): 8 s on 4 vCPUs (AMD EPYC).", "Our DFT code, r²SCAN single point, 2 runs (12 atoms): 16 s (48 k-points, spin-polarised) and 16 s (300 k-points, light settings) on 4 vCPUs (AMD EPYC).", "Our DFT code, r²SCAN single point, 27 runs (spin-polarised): from 8 s (12 atoms, 300 k-points, light settings) to 67 s (24 atoms, 180 k-points, light settings) on 16 vCPUs (AMD EPYC), summing to 11 min.", "Our DFT code, r²SCAN relaxation, 4 runs (spin-polarised): from 24 s (12 atoms, 288 k-points, 7 steps) to 67 s (24 atoms, 112 k-points, 9 steps) on 16 vCPUs (AMD EPYC), summing to 3.0 min.", "Our DFT code, r²SCAN single point (24 atoms, 150 k-points, spin-polarised, light settings): 94 s on 16 vCPUs (AMD EPYC).", "Our DFT code, r²SCAN single point with band energies (12 atoms, 540 k-points, bands at 192 k-points, spin-polarised): 37 s on 16 vCPUs (AMD EPYC).", "Our DFT code, r²SCAN single point with density of states (12 atoms, 128 k-points, 1,024-point k-mesh for the density of states, spin-polarised): 21 s on 16 vCPUs (AMD EPYC).", "Our DFT code, r²SCAN+SOC single point with density of states (12 atoms, 128 k-points, 1,024-point k-mesh for the density of states): 64 s on 16 vCPUs (AMD EPYC).", "Together these used 4.8 vCPU-hours."]}}